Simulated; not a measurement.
{"material": "amorphous In₇₃Al₁₃Sn₈Ga₆ oxide", "family": "amorphous oxide semiconductors", "design": {"base": "In", "second": "Al", "second_percent": 13, "third": "Ga", "third_percent": 6, "fourth": "Sn", "fourth_percent": 8}, "nominal_atomic_percent": {"Al": 5.12, "Ga": 2.36, "In": 28.74, "O": 60.63, "Sn": 3.15}, "method": "One cell of this glass, which learned potentials quenched from the melt and DFT then relaxed. One cell's values scatter about the glass's. Springs kept the hot anions from pairing. So fast a quench leaves more disorder than a real glass has, and the composition may really crystallise or unmix. VASP then calculated the cells in r²SCAN+rVV10 at one k-point, without spin. A cell counts as relaxed if no force is over 0.15 eV/Å. A learned potential proposes how the ions follow a strain or a field, and directions in which it slides are pinned. That can leave one cell's modulus a fifth too high. The moduli are Voigt's averages, an upper bound. Neighbours are counted within 1.32 times the cation's usual distance to its three nearest anions, and their means are over the cations. The mean bond length averages each kind of bond's median. The formation energy is from the elements' crystals and molecules, whose runs had their own cutoff and k-meshes, with no correction. The electrons' responses are plain r²SCAN's. The spectrum is of independent electrons on a finer mesh, with the empty bands raised by HSE06's shift. Tauc's line is fitted where α is 30,000 to 200,000 per cm, and no gap is given where it ends well below the cells' lowest transitions. The index is at 633 nm, from ε∞ in a finite field, with that spectrum's dispersion.", "check_against_measurements": {"summary": "Against measurements on dense films and bulk glasses of oxides and oxynitrides, this method's mean error, and its root-mean-square error in a change, were: density 1% low and 5% (45 cases); Young's modulus 18% low and 21% (29 cases); index 1% high and 3% (34 cases); dielectric constant κ 3% low and 37% (76 cases); Tauc gap 13% low and 23% (31 cases, and 1 with no value). Over amorphous materials of all sorts, they were 1% high and 2% for 50 bond lengths, and 1% high and 13% for 53 coordination numbers. No formation energy or thermal conductivity was compared.", "properties": {"density": {"bar": "met", "least_change_taken_as_resolved": "12%"}, "Young's modulus": {"bar": "missed, with an error in a change of 21% (23% among films), against a bar of 11% and 64% for predicting no change", "least_change_taken_as_resolved": "26%"}, "refractive index": {"bar": "missed, with an error in a change of 4.1% among films, against a bar of 3.5% and 19% for predicting no change", "least_change_taken_as_resolved": "7%"}, "dielectric constant κ": {"bar": "missed, with an error in a change of 37% (45% among films), against a bar of 15% and 90% for predicting no change", "least_change_taken_as_resolved": "57%"}, "mean bond length": {"bar": "missed, with an error in a change of 2.7% among films, against a bar of 2% and 22% for predicting no change", "least_change_taken_as_resolved": "4%"}, "mean coordination number": {"bar": "missed, with an error in a change of 13% (15% among films), against a bar of 10% and 69% for predicting no change", "least_change_taken_as_resolved": "17%"}}}, "atoms_in_the_cell": {"Al": 5, "Ga": 2, "In": 29, "O": 60, "Sn": 3}, "density_g_per_cm3": 6.431, "youngs_modulus_gpa": 104.726, "mean_coordination": 5.436, "mean_bond_length_angstrom": 2.099, "formation_energy_ev_per_atom": -1.982, "bulk_modulus_gpa": 121.687, "shear_modulus_gpa": 38.6, "failures": [], "structure_from_the_learned_potential": {"cubic_cell_side_angstrom": 10.846, "positions_angstrom": {"Al": [[5.588, 1.604, 8.299], [6.694, 6.038, 3.669], [6.768, 4.632, 1.015], [9.98, 2.073, 0.778], [4.381, 10.639, 2.329]], "Ga": [[3.756, 9.852, 7.679], [6.799, 8.718, 1.334]], "In": [[10.688, 4.988, 5.778], [2.162, 8.966, 10.506], [5.79, 3.855, 6.03], [6.151, 8.873, 9.145], [2.269, 5.24, 0.192], [8.251, 3.394, 3.325], [1.002, 2.909, 2.878], [2.839, 1.665, 0.075], [10.677, 6.843, 8.785], [3.121, 5.191, 4.887], [9.133, 9.5, 6.987], [1.11, 8.7, 5.746], [6.445, 0.294, 5.371], [7.605, 4.756, 8.492], [6.702, 1.055, 0.754], [9.402, 7.664, 3.755], [9.753, 1.465, 5.511], [10.753, 3.727, 8.84], [1.422, 7.185, 2.86], [3.238, 6.492, 7.877], [8.73, 10.684, 3.087], [0.898, 0.668, 8.02], [4.234, 8.422, 4.793], [4.598, 3.325, 2.43], [4.423, 7.112, 1.738], [9.443, 5.722, 0.759], [6.754, 7.343, 6.236], [8.554, 1.398, 8.635], [1.159, 10.682, 2.392]], "O": [[6.769, 1.416, 9.64], [10.568, 8.048, 7.154], [5.101, 5.047, 1.307], [8.668, 8.888, 1.943], [3.886, 4.594, 6.756], [7.698, 5.108, 10.478], [3.831, 8.946, 2.858], [9.405, 3.506, 5.071], [3.049, 10.034, 5.96], [0.802, 1.536, 1.054], [10.23, 2.137, 7.504], [7.78, 1.383, 4.129], [9.843, 10.515, 9.062], [7.828, 5.356, 2.256], [4.033, 3.241, 4.415], [4.582, 1.498, 1.391], [5.136, 1.706, 6.417], [9.465, 7.525, 10.318], [7.461, 9.672, 10.58], [5.927, 9.178, 5.66], [6.473, 4.258, 4.113], [2.591, 3.544, 1.383], [4.162, 2.263, 9.118], [0.228, 6.817, 4.829], [1.312, 4.171, 4.476], [4.762, 0.426, 4.014], [0.428, 9.509, 0.724], [9.922, 3.444, 1.928], [1.794, 7.483, 9.05], [2.417, 10.36, 8.901], [5.239, 6.488, 4.792], [4.471, 8.15, 8.03], [2.966, 10.501, 1.003], [8.011, 6.529, 4.768], [7.673, 8.255, 7.865], [6.166, 10.34, 2.021], [1.268, 4.7, 7.461], [2.285, 1.274, 3.478], [5.42, 8.108, 0.139], [10.428, 6.604, 2.262], [8.106, 0.489, 6.744], [3.327, 4.953, 9.323], [2.752, 7.213, 5.872], [0.26, 5.204, 10.357], [0.11, 10.605, 6.3], [2.286, 1.899, 6.72], [2.449, 7.218, 0.866], [1.542, 2.398, 9.318], [9.543, 5.226, 7.84], [0.919, 9.037, 3.644], [8.899, 0.678, 1.065], [6.866, 2.965, 1.618], [3.089, 6.036, 3.038], [6.887, 2.953, 7.7], [8.819, 9.397, 4.774], [10.456, 1.007, 3.524], [5.304, 10.65, 8.25], [6.303, 5.601, 7.233], [9.431, 2.69, 10.083], [6.314, 7.445, 2.605]], "Sn": [[3.4, 1.354, 5.149], [9.436, 9.487, 10.836], [2.864, 3.385, 8.036]]}}, "structure_relaxed_by_dft": {"cubic_cell_side_angstrom": 10.831, "positions_angstrom": {"Al": [[5.583, 1.602, 8.284], [6.684, 6.022, 3.67], [6.755, 4.639, 1.011], [9.965, 2.073, 0.767], [4.385, 10.631, 2.326]], "Ga": [[3.755, 9.833, 7.657], [6.789, 8.709, 1.33]], "In": [[10.62, 5.004, 5.775], [2.195, 8.948, 10.493], [5.775, 3.857, 6.016], [6.151, 8.861, 9.128], [2.274, 5.228, 0.198], [8.232, 3.386, 3.315], [0.995, 2.906, 2.875], [2.838, 1.662, 0.074], [10.701, 6.823, 8.779], [3.061, 5.176, 4.901], [9.127, 9.481, 6.973], [1.107, 8.697, 5.73], [6.436, 0.295, 5.37], [7.597, 4.752, 8.477], [6.693, 1.064, 0.753], [9.368, 7.641, 3.737], [9.73, 1.465, 5.499], [10.738, 3.72, 8.816], [1.417, 7.177, 2.852], [3.264, 6.469, 7.868], [8.715, 10.664, 3.076], [0.894, 0.66, 8.005], [4.223, 8.397, 4.782], [4.583, 3.324, 2.442], [4.416, 7.104, 1.742], [9.441, 5.694, 0.757], [6.738, 7.333, 6.236], [8.539, 1.4, 8.618], [1.163, 10.668, 2.383]], "O": [[6.758, 1.398, 9.623], [10.595, 8.068, 7.185], [5.084, 5.048, 1.301], [8.669, 8.866, 1.939], [3.879, 4.58, 6.749], [7.687, 5.12, 10.462], [3.829, 8.941, 2.849], [9.358, 3.506, 5.07], [3.036, 10.028, 5.939], [0.801, 1.53, 1.041], [10.215, 2.14, 7.485], [7.761, 1.377, 4.113], [9.839, 10.508, 9.049], [7.816, 5.355, 2.26], [3.987, 3.241, 4.418], [4.583, 1.499, 1.393], [5.116, 1.709, 6.412], [9.482, 7.505, 10.31], [7.46, 9.644, 10.56], [5.914, 9.165, 5.648], [6.433, 4.235, 4.085], [2.587, 3.535, 1.388], [4.158, 2.255, 9.116], [0.21, 6.828, 4.833], [1.256, 4.184, 4.463], [4.76, 0.435, 4.008], [0.448, 9.497, 0.712], [9.907, 3.449, 1.914], [1.835, 7.449, 9.06], [2.416, 10.339, 8.882], [5.244, 6.473, 4.793], [4.487, 8.131, 8.003], [2.985, 10.486, 0.99], [8.007, 6.488, 4.782], [7.677, 8.24, 7.855], [6.176, 10.333, 2.032], [1.271, 4.709, 7.445], [2.282, 1.275, 3.468], [5.378, 8.12, 0.137], [10.416, 6.568, 2.266], [8.092, 0.484, 6.734], [3.335, 4.93, 9.32], [2.744, 7.203, 5.872], [0.27, 5.182, 10.339], [0.109, 10.6, 6.271], [2.277, 1.893, 6.719], [2.44, 7.203, 0.879], [1.535, 2.391, 9.31], [9.527, 5.228, 7.819], [0.925, 9.032, 3.632], [8.887, 0.677, 1.058], [6.863, 2.971, 1.602], [3.095, 6.035, 3.056], [6.88, 2.946, 7.686], [8.792, 9.374, 4.768], [10.437, 1.018, 3.514], [5.309, 10.633, 8.225], [6.274, 5.597, 7.239], [9.406, 2.698, 10.062], [6.31, 7.433, 2.608]], "Sn": [[3.388, 1.345, 5.147], [9.439, 9.464, 10.815], [2.86, 3.375, 8.031]]}}, "run_times": ["melt and quench on the learned potential PET-MAD-S 1.6 (with VASP's single points, to correct its pressure), 6 runs (99 to 102 atoms): 1,950 to 5,923 s each on 16 vCPUs (AMD EPYC, Intel Xeon).", "r²SCAN+rVV10 relaxation in VASP, 6 runs (99 to 102 atoms): 1,559 to 6,126 s each on 16 vCPUs (AMD EPYC, Intel Xeon).", "r²SCAN response to a field in VASP, 4 runs (99 atoms): 2,377 to 5,138 s each on 16 vCPUs (AMD EPYC).", "r²SCAN+rVV10 force constants in VASP, 4 runs (99 atoms): 1,385 to 1,946 s each on 16 vCPUs (AMD EPYC, Intel Xeon).", "r²SCAN+rVV10 elastic constants in VASP, 6 runs (99 to 102 atoms): 2,371 to 4,459 s each on 16 vCPUs (AMD EPYC, Intel Xeon).", "HSE06 levels in VASP, 4 runs (99 atoms): 193 to 814 s each on 16 vCPUs (AMD EPYC, Intel Xeon).", "r²SCAN optical spectrum in VASP, 4 runs (99 atoms): 956 to 2,316 s each on 16 vCPUs (AMD EPYC, Intel Xeon)."]}